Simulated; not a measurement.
{"formula": "P2O5", "space_group": "Fdd2", "property": "doping limits", "method": {"name": "r²SCAN supercells of the charged native defects, at one k-point, corrected for their size, and set against HSE06's band edges", "program": "VASP 6.6.1, with our DFT code for the band edges and the permittivity, and pydefect 0.10.1 for the correction", "known_error": "Where two crystals' limits differed by 0.75 eV or more, the one with the lower value had reached the higher measured carrier density in 26 of 26 p-type pairs, mostly against three oxides, and 36 of 47 n-type ones, and in wide gaps the limits can be too hopeful by 0.7 eV or more."}, "notes": ["The limits are from vacancies of P and O; interstitial P and O; the antisites O on P and P on O. Net charges are in brackets, with any spin. With its electrons paired, each is taken at its usual charges, or, if it has none, at growing charges of both signs, up to one that is too great for it, and beyond 4 only as far as its ions' full charges lead. Unpaired electrons are tried where one of those states has a level for them. A listed state needn't be the defect's stable one anywhere in the gap, and at a high charge may include carriers that the host traps beside it. The supercell has 84 atoms, and its images lie 10.6 Å apart. There, at one mean-value k-point, away from Γ, VASP relaxed 76 defect structures with PBEsol, and then, with r²SCAN, each defect's best at each charge that it held. A relaxation stops, often at its first step in the second functional, once it is predicted to gain under 4 meV more in the first or 8 meV in the second, and that gain is counted. One that runs out of steps may have up to 50 meV left. The size correction (after Kumagai and Oba) uses a static permittivity of 3.5 to 5.6 by axis.", "A limit is the Fermi level at which the first of these native defects costs nothing, and says nothing of whether a dopant dissolves or is shallow.", "The remaining notes are on the crystal's structure and ground state.", "A real form can lie above another if it is made at high pressure or temperature. DFT can also misrank two forms, as r²SCAN puts rutile above anatase, and hcp Co above bcc.", "The gap in r²SCAN is typically 20 to 30% too narrow, by our tests."], "caution": "Some of these results are doubtful; see the notes after them.", "structure": {"cell": {"a": 8.137, "b": 16.367, "c": 5.32}, "sites": [["P", "16b", 0.0802, 0.0753, 0], ["O", "8a", 0, 0, 0.1431], ["O", "16b", 0.0709, 0.3637, 0.4746], ["O", "16b", 0.0842, 0.3062, 0.0188]], "relaxed_in": "r²SCAN", "starting_structure": "a measured one from the Crystallography Open Database"}, "values": {"host_band_gap_eV": 7.62, "p_type_limit_above_valence_band_eV": 1.19, "n_type_limit_below_conduction_band_eV": null, "growth_for_these_limits": "the best for each doping", "are_only_lower_bounds": true}, "ground_state": {"method": "r²SCAN", "program": "our DFT code", "energy_above_hull_meV_per_atom": 7, "magnetic_order": "none"}, "notes_on_the_results": {"notes": ["Aligned by the mean electrostatic potential, HSE06's valence-band top lies 0.85 eV below r²SCAN's, and its conduction-band bottom 0.42 eV above r²SCAN's, whose gap is 6.34 eV with the supercell's settings. The chemical potentials are bounded by the crystal's competing phases, calculated in our DFT code with r²SCAN at 0 K, and by O₂ at 1000 K and 1 bar, with free energies from CODATA and the NIST-JANAF tables. Any lower form of its own formula is ignored.", "p-type limit: 1.19 eV, counted from the valence-band top into the gap. With the Fermi level there, the O vacancy (2+) costs nothing. This is in the growth that favours p-type doping most, with chemical potentials, counted from the elements at 0 K, of −4.64 eV for P and −1.10 eV for O, in equilibrium with O₂ gas at 1000 K and 1 bar.", "In that growth, with the Fermi level at the valence-band top, the formation energies, in the order in which the donors would pin it, are −2.37 eV for the O vacancy (2+), −0.13 eV for interstitial P (3+), 0.06 eV for the O vacancy (+, spin 1/2), 1.94 eV for P on O (3+), 1.33 eV for interstitial P (2+, spin 1/2), 4.09 eV for P on O (2+, spin 1/2), 8.63 eV for O on P (3+, spin 1), 7.30 eV for O on P (2+, spin 1/2), 5.40 eV for P on O (+) and 7.83 eV for O on P (+). Where a defect costs more at a greater charge, by these energies it never takes that charge with the Fermi level in the gap. For a lower form of O on P (3+, spin 1), P on O (5+) and P on O (7+) there is only a rough estimate from PBEsol, by which each would pin the Fermi level later. Around the O vacancy (2+), one P atom nearby moves 1.6 Å away from the site, and then has 4 O at 1.51 to 1.60 Å.", "n-type limit: not settled, since a calculation gave no energy for the P vacancy (5−) and the whole cell rearranged around one form of P on O (3−), which might pin first. The structures that did settle put it at 1.42 eV or more, counted from the conduction-band bottom into the gap. With the Fermi level at that value, interstitial O (2−) costs nothing. This is with chemical potentials, counted from the elements at 0 K, of 0.00 eV for P and −2.96 eV for O, in equilibrium with elemental P.", "In that growth, with the Fermi level at the conduction-band bottom, the formation energies, in the order in which the acceptors would pin it, are −2.83 eV for interstitial O (2−), −0.87 eV for P on O (−), −1.69 eV for P on O (3−), −0.30 eV for P on O (2−, spin 1/2), 0.11 eV for O on P (5−), 1.80 eV for O on P (4−, spin 1/2), 2.47 eV for O on P (3−, spin 1), 0.97 eV for interstitial O (−, spin 1/2), 5.73 eV for O on P (2−, spin 1/2) and 10.03 eV for O on P (−). Where a defect costs more at a greater charge, by these energies it never takes that charge with the Fermi level in the gap. For O on P (7−) there is only a rough estimate from PBEsol, by which it would pin the Fermi level later. Interstitial O (2−) has 2 P at 1.66 Å.", "HSE06 often falls short in a gap this wide. DD-RSH-CAM, a hybrid whose exact exchange follows the crystal's screening in r²SCAN, puts the band edges 10.8 eV apart, by our DFT code and without spin–orbit coupling. In oxides that is often 0.5 eV or more too wide. With its edges in place of HSE06's, the same defects would give a p-type limit of 3.24 eV. That can't be trusted across so large a difference, but the limits from HSE06 are probably too hopeful.", "Interstitial P (5+) and interstitial P (4+) are left out, since each doesn't hold that charge here, and takes electrons from the valence band or from distant atoms. Whether a defect holds a charge was tested only in PBEsol or r²SCAN, so a state that is left out might be held with the Fermi level between r²SCAN's band edge and HSE06's. A hole or an electron in a wide orbital that is made of a band's own states is taken to move with that band's edge from r²SCAN to HSE06. The formation energies above include that change, which is 0.85 eV for O on P (3+, spin 1).", "A self-trapped hole in the perfect crystal, which isn't counted here, costs nothing with the Fermi level 1.31 eV above the valence-band top, so by this method it pins the Fermi level there first.", "The remaining notes are on the crystal's structure and ground state.", "The crystal lies 7 meV per atom above another structure of this formula, a measured one (COD 2003536) in space group Pnma, whose strongest bonds, judged by their lengths, form layers."]}, "run_times": {"this_property": ["Our DFT code, r²SCAN single point (14 atoms, 48 k-points): 12 s on 4 vCPUs (AMD EPYC).", "Our DFT code, HSE06 single point with band energies (14 atoms, 32 k-points, bands at 1 k-point): 31 s on 16 vCPUs (AMD EPYC).", "Our DFT code, r²SCAN single point with band energies (14 atoms, 96 k-points, bands at 4 k-points): 17 s on 4 vCPUs (AMD EPYC).", "Our DFT code, r²SCAN DFPT Γ-point phonons, permittivity and Born charges with their ground state (14 atoms, 48 k-points, further k-points of its own for the field's response): 18 s on 16 vCPUs (AMD EPYC).", "pydefect, finite-size charge corrections, 97 runs: 2 to 4 s each on 4 vCPUs, summing to 3.8 min.", "Our DFT code, r²SCAN DFPT permittivity and Born charges with their ground state (14 atoms, 48 k-points, further k-points of its own for the field's response): 8 s on 16 vCPUs (AMD EPYC).", "Our DFT code, RPA@r²SCAN dielectric matrix at one q-point with its ground state (14 atoms, 3 k-points, 739 empty bands, 150 eV screening cutoff): 13 s on 16 vCPUs (AMD EPYC).", "Our DFT code, DD-RSH-CAM single point (14 atoms, 32 k-points): 43 s on 16 vCPUs (AMD EPYC).", "Our DFT code, DD-RSH-CAM's screened stand-in single point with band energies (14 atoms, 32 k-points, bands at 1 k-point): 41 s on 16 vCPUs (AMD EPYC).", "Its runs, timed or not, include those on the perfect crystal, and any on an element, but not those behind its hull of competing phases."]}}